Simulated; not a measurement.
{"formula": "FeHC5O4", "space_group": "C2/m", "property": "electronic permittivity and Born charges", "method": {"name": "HSE06 perturbation theory, with the ions held, on the structure from r²SCAN, in its magnetic order and averaged over that order's domains", "program": "dft", "known_error": "In our tests of HSE06 on 15 magnetic insulators, beside four in which it gave no value or didn't finish, the electronic permittivity was typically 6% from the measured one, and no crystal's mean error was much over 10%, except in two compounds of Eu, whose values were 20 and 51% too high, but no tested crystal was molecular or hydrogen-bonded."}, "notes": ["HSE06, or a U, can also open a gap in a crystal that is really a metal, and an insulator's response then doesn't apply to it.", "The indices and the reflectance, at normal incidence, hold well below the gap and above the vibrations, and the polarisability is by Clausius and Mossotti's relation. A single permittivity is a mean over directions, and the single index and the reflectance follow from the mean electronic permittivity. The principal indices are listed lowest first, and the birefringence is their spread.", "Tensors have x along a and y in the plane of a and b, and a Born tensor is that of the atom at its site's listed position, with a row for each direction of the field. An element's sites are numbered in the structure's order.", "The structure's stability wasn't tested in HSE06.", "The remaining notes are on the crystal's structure and ground state.", "Without a U, r²SCAN can turn an insulating oxide or halide with moments into a metal.", "r²SCAN can give a metal moments that are too large, or that the real one lacks, and can choose the wrong order."], "caution": "Some of these results are doubtful; see the notes after them.", "structure": {"cell": {"a": 6.183, "b": 17.401, "c": 4.611, "beta": 116.25}, "sites": [["Fe", "4g", 0, 0.2092, 0], ["H", "4i", 0.1908, 0, 0.4371], ["C", "4i", 0.3288, 0, 0.6844], ["C", "8j", 0.0893, 0.4297, 0.1618], ["C", "8j", 0.2122, 0.3603, 0.3504], ["O", "8j", 0.201, 0.135, 0.347], ["O", "8j", 0.2384, 0.3004, 0.2065]], "relaxed_in": "r²SCAN", "starting_structure": "a measured one from the Crystallography Open Database"}, "values": {"electronic_permittivity": 3.72, "refractive_index": 1.93, "principal_refractive_indices": [1.593, 2.068, 2.082], "birefringence": 0.489, "reflectance_below_the_gap": 0.1, "electronic_polarisability_Å3_per_formula_unit": 12.6, "electronic_permittivity_tensor": [[2.57, 0, 0.24], [0, 4.33, 0], [0.24, 0, 4.24]], "born_charges_e": [{"site": "Fe", "mean": 2.68, "tensor": [[2.35, 0, -0.06], [0, 2.94, 0], [0.24, 0, 2.76]]}, {"site": "H", "mean": 0.14, "tensor": [[0.18, 0, -0.05], [0, 0.18, 0], [-0.02, 0, 0.06]]}, {"site": "C1", "mean": -0.2, "tensor": [[-0.08, 0, -0.02], [0, -0.49, 0], [0.02, 0, -0.02]]}, {"site": "C2", "mean": -0.17, "tensor": [[0, 0.13, -0.03], [0.13, -0.34, 0.58], [-0.11, 0.21, -0.15]]}, {"site": "C3", "mean": 2.25, "tensor": [[0.75, -0.9, -0.19], [-0.87, 2.94, -0.06], [-0.32, 0.28, 3.05]]}, {"site": "O1", "mean": -1.58, "tensor": [[-0.73, 0.22, 0.06], [0.23, -1.24, 0.1], [0.03, 0.32, -2.76]]}, {"site": "O2", "mean": -1.82, "tensor": [[-1.24, 0.46, 0.23], [0.31, -2.68, -0.62], [0.28, -0.95, -1.54]]}]}, "ground_state": {"method": "r²SCAN", "program": "dft", "energy_above_hull_meV_per_atom": 166, "magnetic_order": "ferromagnetic", "kind_of_order_is_decided_in_this_method": false}, "notes_on_the_results": {"notes": ["The crystal has no gap in r²SCAN, and a separate run found one of 1.53 eV in HSE06.", "Where the gap without exact exchange is narrow or closed, as it is here, HSE06's electronic permittivity can be far off.", "The remaining notes are on the crystal's structure and ground state.", "A distortion to a lower symmetry strains the crystal by up to 0.2% and shifts atoms by up to 0.05 Å, which is averaged out in the structure that is given."]}, "run_times": {"this_property": ["HSE06 single point (22 atoms, 40 k-points, spin-polarised): 69 s on 16 vCPUs (AMD EPYC).", "HSE06 DFPT permittivity and Born charges with their ground state (22 atoms, 40 k-points, further k-points of its own for the field's response, spin-polarised): 7.0 min on 32 vCPUs (AMD EPYC).", "Together these used 4.1 vCPU-hours."]}}